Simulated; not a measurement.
{"formula": "CoGe", "space_group": "C2/m", "property": "pair of antisites", "of": {"defect": "Co and Ge on each other's sites", "charge": 0}, "method": {"name": "r²SCAN supercell, relaxed in a fixed cell", "program": "dft", "known_error": "It wasn't checked against measurement; in seven tests a larger cell changed it by up to 0.34 eV, and may change it by more where the two atoms aren't neighbours or leave their sites."}, "notes": ["Those differ slightly, which adds to the error of any difference between the runs, and can by itself fail a check.", "Two nearby atoms of unlike elements, from among Co and Ge, were exchanged in a supercell of 72 atoms that repeats every 9.9 Å, and all atoms were relaxed in the fixed cell.", "An element's sites are numbered in the order in which the structure lists them.", "The remaining notes are on the crystal's structure and ground state.", "r²SCAN puts the magnetic metals Cr, Fe and Co too low in energy beside many of their compounds, so one that has been made can seem unstable, most of all where that element is among its competing phases."], "caution": "The crystal's structure or ground state is in some doubt; see the notes after the results.", "structure": {"cell": {"a": 11.608, "b": 3.715, "c": 4.873, "beta": 99.31}, "sites": [["Co", "2a", 0, 0, 0], ["Co", "2c", 0, 0, 0.5], ["Co", "4i", 0.1955, 0, 0.3253], ["Ge", "4i", 0.1838, 0, 0.8179], ["Ge", "4i", 0.4312, 0, 0.7197]], "relaxed_in": "r²SCAN", "starting_structure": "a calculated one from the Materials Project"}, "values": {"energy_to_exchange_two_nearby_atoms_eV": 1.9}, "ground_state": {"method": "r²SCAN", "program": "dft", "energy_above_hull_meV_per_atom": 58, "magnetic_order": "none"}, "notes_on_the_results": {"notes": ["The cheapest pair that stays exchanged is Co3–Ge1 (2.43 Å), whose exchange takes 1.90 eV.", "The mean distance to the atoms that were nearest to each site goes from 2.46 to 2.64 Å with Ge on Co3's site (3 Co and 5 Ge, which end at 2.39 to 2.80 Å) and from 2.46 to 2.47 Å with Co on Ge1's site (5 Co and 1 Ge, which end at 2.37 to 2.55 Å).", "The exchanged atoms' moments: Co +2.0 μB, against +0.0 on its own site. Each is counted in a sphere whose size follows the atom's shortest bond, so part of a change can come from that. It has a moment of 5.26 μB.", "A learned potential (PET-OMat) gave DFT its first guesses, and found no other low minimum by pushing the atoms around this pair, leaving aside any in which it goes back. Also relaxed: Co1–Ge2 (2.37 Å), 0.06 eV higher; Co3–Ge1 (2.45 Å), 0.17 eV higher; Co3–Ge2 (2.36 Å), 0.25 eV higher; Co3–Ge1 (2.49 Å), 0.32 eV higher; Co1–Ge1 (2.44 Å), 0.51 eV higher; Co2–Ge1 (4.60 Å), 0.93 eV higher; Co2–Ge1 (4.23 Å), 0.95 eV higher; Co2–Ge1 (4.44 Å), 1.06 eV higher; Co2–Ge2 (4.19 Å), 1.12 eV higher. Part of that comparison is only on the relaxation's coarser k-points. Co2–Ge1 (2.43 Å) and Co2–Ge2 (2.35 Å) don't count, since on relaxing one of the two atoms goes back to its own site.", "The remaining notes are on the crystal's structure and ground state.", "The crystal lies 58 meV per atom above another structure of this formula, one built by analogy with a form of NiGe, in space group Pnma."]}, "run_times": {"this_property": ["The learned potential PET-OMat, relaxations of a supercell with an antisite pair, 2 runs (72 atoms): 34 s (4 defect positions) and 54 s (8 defect positions) on 16 vCPUs (AMD EPYC).", "r²SCAN relaxation in a fixed cell, 26 runs (72 atoms, 18 k-points): from 1.9 min (6 steps) to 16 min (spin-polarised, 12 steps) on 16 vCPUs (AMD EPYC), summing to 2.6 h.", "r²SCAN single point, 12 runs: from 42 s (8 atoms, 1,440 k-points) to 7.0 min (72 atoms, 18 k-points, spin-polarised) on 16 vCPUs (AMD EPYC), summing to 52 min.", "r²SCAN single point (8 atoms, 162 k-points): 9 s on 4 vCPUs (AMD EPYC).", "r²SCAN single point, 5 runs (72 atoms, 160 k-points, spin-polarised): 7.4 to 43 min each on 32 vCPUs, summing to 1.9 h.", "r²SCAN single point, 6 runs (72 atoms, 18 k-points, spin-polarised): 20 to 44 min each on 16 vCPUs (AMD EPYC), summing to 3.3 h.", "r²SCAN single point, 7 runs (72 atoms, 18 k-points, spin-polarised): 57 to 94 min each on 32 vCPUs (Intel Xeon), summing to 8.3 h.", "r²SCAN single point, with its SCF unconverged, 7 runs (72 atoms, 18 k-points, spin-polarised): 28 to 46 min each on 16 vCPUs (AMD EPYC), summing to 4.4 h.", "Together these used 506 vCPU-hours.", "Its runs, timed or not, include those on the perfect crystal."]}}